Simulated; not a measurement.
{"formula": "Sr2Ni(BO3)2", "space_group": "C2/m", "property": "magnetic ordering temperature, exchange couplings and magnons", "method": {"name": "r²SCAN+U (U = 2.4 eV on Ni) fit to collinear orders' energies, with a classical Monte Carlo", "program": "The DFT code and UppASD 6.0.2", "known_error": "On oxides and fluorides with a U it was mostly too low, and came within a quarter of the measured ordering temperature for 7 of 9 in our first test but only 1 of 11 in a second, where it gave 0.1 to 2 times the measured one, and it was far too high for a ferromagnetic iodide."}, "notes": ["The couplings are from the energies of collinear orders, with the relaxed crystal held. 10 runs were made, in cells of up to 22 atoms. The k-meshes have 36 to 50 points.", "They are fitted to E = −Σ J e·e over pairs of unit vectors, so a positive J favours parallel spins. There are 5 couplings, out to 7.9 Å, which take in those of longer bonds. They have as many terms as there are energies, so nothing tests the fit.", "The Curie–Weiss temperature is much rougher than an ordering temperature, and can have the wrong sign where couplings compete.", "A coupling's neighbours are the number of such pairs that an atom of its first site has, on average.", "With the same couplings, quantum spins S would have mean-field and Curie–Weiss temperatures (S + 1)/S times as large as these classical ones.", "With a U the couplings and magnons may still be too strong. Classical spins order too low, which can hide that in the temperature.", "The remaining notes are on the crystal's structure and ground state.", "In our tests on oxides of divalent Mn or Ni, the gap in r²SCAN with a U was mostly too narrow, by up to 1.8 eV.", "r²SCAN+U can choose the wrong magnetic order, or give one to a crystal that really has none."], "caution": "Some of these results are doubtful; see the notes after them.", "structure": {"cell": {"a": 9.036, "b": 5.121, "c": 6.069, "beta": 118.04}, "sites": [["Sr", "4i", 0.2084, 0, 0.6859], ["Ni", "2a", 0, 0, 0], ["B", "4i", 0.4388, 0, 0.2348], ["O", "4i", 0.2706, 0, 0.1617], ["O", "8j", 0.0267, 0.2681, 0.271]], "relaxed_in": "r²SCAN+U (U = 2.4 eV on Ni)", "starting_structure": "a calculated one from the Open Quantum Materials Database"}, "values": {"neel_temperature_K": null, "mean_field_temperature_K": 30, "curie_weiss_temperature_K": -28, "model_keeps_the_order": true, "magnon_bandwidth_meV": 8.1, "fastest_magnon_speed_km_per_s": 5.7, "mean_spins_with_what_they_induce_μB": {"Ni": 2.0}, "chief_couplings": [{"pair": "Ni–Ni", "distance_Å": 5.12, "neighbours": 2, "spins": "opposed", "J_meV": -3.54}, {"pair": "Ni–Ni", "distance_Å": 5.19, "neighbours": 4, "spins": "half opposed", "J_meV": 0.13}, {"pair": "Ni–Ni", "distance_Å": 6.07, "neighbours": 2, "spins": "opposed", "J_meV": -0.34}, {"pair": "Ni–Ni", "distance_Å": 6.17, "neighbours": 4, "spins": "half opposed", "J_meV": -0.01}, {"pair": "Ni–Ni", "distance_Å": 7.94, "neighbours": 4, "spins": "parallel", "J_meV": 0.01}]}, "ground_state": {"method": "r²SCAN+U", "program": "dft", "energy_above_hull_meV_per_atom": 1, "magnetic_order": "antiferromagnetic"}, "notes_on_the_results": {"notes": ["All of one atom's couplings add up to: Ni +7.79 meV. In such a sum each counts as positive where it favours this order. In the model, parallel spins lie 7.5 meV per spin above this order, with the structure held.", "In the model this order is stable against every small turn, so no spiral, canting or other order lies lower.", "In a classical Monte Carlo (UppASD) it orders at 7.8 K, against 30 K in mean field. In one direction the order has next to no stiffness, so the Monte Carlo's figure depends much on the shape of the sample that was simulated, and isn't given as a value.", "The magnons are from linear spin-wave theory without anisotropy. The long waves' speed in the slowest direction couldn't be settled."]}, "run_times": {"this_property": ["r²SCAN+U single point, 6 runs (22 atoms, spin-polarised): from 7 s (50 k-points) to 11 s (48 k-points) on 16 vCPUs (AMD EPYC), summing to 55 s.", "r²SCAN+U single point, 4 runs (22 atoms, spin-polarised): from 12 s to 20 s (both of those: 48 k-points) on 4 vCPUs (AMD EPYC), summing to 59 s.", "UppASD, classical Heisenberg Monte Carlo temperature scan with the model's ground state and spin waves (2 spins and 16 couplings per cell, supercells of some thousands of spins): 44 s on 16 vCPUs (AMD EPYC).", "Together these used 30 vCPU-minutes."]}}